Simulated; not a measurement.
{"formula": "La2Pd5Cu2", "space_group": "P4/mmm", "property": "relaxed structure and formation energy", "method": {"name": "r²SCAN", "program": "dft", "known_error": "On alloys and other crystals with few anions or none in our tests, it missed measured formation enthalpies by 0.05 eV per atom and volumes by 1.5% on average. Its competing phases and elements may have used any of our builds. Put on one zero, their energies agreed within 0.13 meV per atom in nine of ten, but about one magnetic run in fifty ended in another state."}, "notes": ["A learned potential took the relaxation's first steps, and DFT finished it. No distortion of lower symmetry was looked for, except any that an order of spins or orbitals brings, so the crystal may be unstable against one.", "The hull is built from a list of measured and predicted phases of these elements, in the same method. Most of those were relaxed by a learned potential and then loosely by DFT, which in a few left the potential's cell as it was.", "In our tests the cohesive energies of 22 transition metals missed by 0.4 eV per atom on average, and a compound carries its elements' errors in proportion.", "The states at the Fermi level are averaged over about 0.1 eV.", "A label such as La1 counts that element's sites, in the structure's order.", "The formation energy is relative to double hcp La, fcc Pd (ferromagnetic in r²SCAN, unlike the real metal; the moments lower that metal by about 10 meV per Pd atom) and fcc Cu.", "Our list of phases has no other structure of this formula, so none was compared."], "structure": {"cell": {"a": 4.229, "c": 9.177}, "sites": [["La", "1a", 0, 0, 0], ["La", "1b", 0, 0, 0.5], ["Pd", "1c", 0.5, 0.5, 0], ["Pd", "4i", 0, 0.5, 0.2265], ["Cu", "2h", 0.5, 0.5, 0.3759]], "relaxed_in": "r²SCAN", "before_relaxation": {"source": "a calculated one from the Alexandria database", "space_group": "P4/mmm", "cell": {"a": 4.263, "c": 9.271}, "sites": [["La", "1a", 0, 0, 0], ["La", "1b", 0, 0, 0.5], ["Pd", "1c", 0.5, 0.5, 0], ["Pd", "4i", 0, 0.5, 0.2258], ["Cu", "2h", 0.5, 0.5, 0.3761]]}}, "values": {"formation_energy_eV_per_atom": -0.606, "energy_above_hull_meV_per_atom": 67, "cohesive_energy_eV_per_atom": 4.62, "band_gap_eV": 0.0, "states_at_fermi_level_per_eV_per_atom": 0.32, "unenhanced_sommerfeld_coefficient_mJ_per_K2_per_mol_of_atoms": 0.76, "density_g_per_cm3": 9.48, "volume_Å3_per_atom": 18.23, "magnetic_order": "none", "dimensions_of_bonding": 3, "is_polar": false, "nearest_neighbours_Å": {"Cu–Cu": 2.28, "Pd–Cu": 2.52, "La–Pd": 2.96, "Pd–Pd": 2.96, "La–Cu": 3.2}, "neighbours": {"La1": "12 Pd (8 at 2.96 and 4 at 2.99 Å) [cuboctahedron]", "La2": "8 Cu at 3.20 Å and 8 Pd at 3.28 Å", "Pd1": "8 Pd at 2.96 Å and 4 La at 2.99 Å [cuboctahedron]", "Pd2": "2 Cu at 2.52 Å (114° apart), 4 La (2 at 2.96 and 2 at 3.28 Å) and 6 Pd (2 at 2.96 and 4 at 2.99 Å) [distorted cuboctahedron]", "Cu": "1 Cu at 2.28 Å, 4 Pd at 2.52 Å and 4 La at 3.20 Å"}, "lowest_mixture_of_other_formulas": [{"formula": "La4Pd12Cu", "space_group": "Im-3m", "share_of_atoms": 0.522, "formation_energy_eV_per_atom": -0.788, "structure_is_by_analogy": true}, {"formula": "LaPd2Cu3", "space_group": "Cmmm", "share_of_atoms": 0.383, "formation_energy_eV_per_atom": -0.465, "structure_is_by_analogy": true}, {"formula": "La3Pd5", "space_group": "Fdd2", "share_of_atoms": 0.095, "formation_energy_eV_per_atom": -0.879, "structure_is_by_analogy": true}], "energy_above_that_mixture_meV_per_atom": 67}, "notes_on_the_results": {"notes": ["No lower state came from starting with parallel spins."]}, "run_times": {"relaxation_and_ground_state": ["The learned potential PET-MAD, first guess at the structure, which DFT may not use (9 atoms): 10 s on 4 vCPUs (Intel Xeon).", "r²SCAN single point, 5 runs (9 atoms): from 10 s (196 k-points, light settings) to 20 s (576 k-points) on 4 vCPUs (AMD EPYC), summing to 75 s.", "r²SCAN relaxation (9 atoms, 256 k-points, 4 steps): 20 s on 4 vCPUs (AMD EPYC).", "r²SCAN relaxation (9 atoms, 576 k-points, 4 steps): 12 s on 16 vCPUs (AMD EPYC).", "r²SCAN single point with band energies (9 atoms, 294 k-points, bands at 144 k-points): 10 s on 16 vCPUs (AMD EPYC).", "Together these used 13 vCPU-minutes."]}}